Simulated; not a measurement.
{"formula": "Tl2PbCuCl6", "space_group": "I4mm", "property": "magnetic ground state among collinear orders", "method": {"name": "r²SCAN+rVV10", "program": "dft", "known_error": "On oxides and halides that come out as metals without a U in our tests, it told rightly whether a magnet has a net moment or is an antiferromagnet in 25 of 44, and gave moments to 32 of 38 that have no magnetic order. Its competing phases and elements may have used any of our builds. Put on one zero, their energies agreed within 0.13 meV per atom in nine of ten, but about one magnetic run in fifty ended in another state."}, "notes": ["The moments are spins alone, and a site's is that within a sphere whose radius is about 0.4 of its atom's shortest bond.", "A label such as Cl1 counts that element's sites, in the structure's order.", "The values with spin–orbit coupling rest on a further run, with no atom moved and the spins started along c. All the others leave it out.", "r²SCAN binds monovalent Cu in halides too weakly against divalent Cu and the metal, by 0.3 to 0.5 eV for each Cu atom in our tests against measurement. So it makes the real CuCl, CuBr and CuI unstable, and halides with less Cu too stable.", "Without a U, r²SCAN+rVV10 can turn an insulating oxide or halide with moments into a metal.", "r²SCAN+rVV10 can give a metal moments that are too large, or that the real one lacks, and can choose the wrong order."], "caution": "Some of these results are doubtful; see the notes after them.", "structure": {"cell": {"a": 7.264, "c": 10.206}, "sites": [["Tl", "4b", 0, 0.5, 0], ["Pb", "2a", 0, 0, 0.2265], ["Cu", "2a", 0, 0, 0.7253], ["Cl", "2a", 0, 0, 0.492], ["Cl", "2a", 0, 0, 0.9577], ["Cl", "8c", 0.2345, 0.2345, 0.7216]], "relaxed_in": "r²SCAN+rVV10", "starting_structure": "a calculated one from the Alexandria database"}, "values": {"magnetic_order": "antiferromagnetic", "kind_of_order_is_decided_in_this_method": true, "net_moment_μB_per_formula_unit": 0.0, "site_moments_μB": {"Cu": [0.26, -0.26], "Cl1": [0.03, -0.03], "Cl2": [0.03, -0.03]}, "with_spin_orbit": {"sizes_of_spin_moments_μB": {"Cu": 0.18}}, "without_it_on_the_same_k_points": {"sizes_of_spin_moments_μB": {"Cu": 0.23}}, "list_of_orders": [{"order": "the ground state's order (spins opposed in 2/3 of the Cu–Cu pairs at 7.25 Å)", "energy_meV_per_magnetic_atom": -4.9}, {"order": "parallel spins", "energy_meV_per_magnetic_atom": 0}, {"order": "no moments", "energy_meV_per_magnetic_atom": 0.7}]}, "ground_state": {"method": "r²SCAN+rVV10", "program": "dft", "energy_above_hull_meV_per_atom": 69}, "notes_on_the_results": {"notes": ["By their coarse meshes of k-points, the list's energies can be several meV off.", "Spins are opposed in all of the Cu–Cu pairs at 7.24 Å and in none at 7.26 Å. The spins form alternating (001) layers, 5.1 Å apart.", "This is the lowest state found from seven collinear starts. The list's distances and energies, per Cu, are from rougher runs with fewer k-points, on the structure relaxed from parallel spins. With the two compared states relaxed and with the full k-points, this state lies 4.9 meV per Cu below the state without moments."]}}